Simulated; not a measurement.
{"formula": "SbI3Br2Cl6", "space_group": "P-1", "property": "spin–orbit splittings at the band edges", "method": {"name": "r²SCAN with spin–orbit coupling", "program": "dft", "known_error": "In our tests on 11 semiconductors with no atom heavier than tellurium, r²SCAN's split-off energies were typically 5% under the measured ones (in Carrier and Wei, arXiv:cond-mat/0403409), while its gaps are usually too narrow, and its spin splittings have had only one test against measurement (Sakano et al., arXiv:1205.3005)."}, "notes": ["The bands, and so the gap, were made self-consistent with spin–orbit coupling, with no atom moved.", "The crystal has an inversion, which with time reversal keeps every level twofold, so no band's spins are split.", "Coordinates of k are in the reciprocal axes of the conventional cell."], "caution": "The crystal's structure or ground state is in some doubt; see the notes after the results.", "structure": {"cell": {"a": 7.147, "b": 7.251, "c": 7.714, "alpha": 88.02, "beta": 96.68, "gamma": 98.41}, "sites": [["Sb", "1a", 0, 0, 0], ["I", "1g", 0, 0.5, 0.5], ["I", "2i", 0.3346, 0.7312, 0.6709], ["Br", "2i", 0.489, 0.2491, 0.5933], ["Cl", "2i", 0.098, 0.0237, 0.3017], ["Cl", "2i", 0.1539, 0.7212, 0.994], ["Cl", "2i", 0.2881, 0.1945, 0.9431]], "relaxed_in": "r²SCAN+rVV10", "starting_structure": "a calculated one from the Materials Project"}, "values": {"r²SCAN_gap_without_the_coupling_eV": 1.33, "r²SCAN_gap_with_the_coupling_eV": 1.28, "valence_top_at": "near k = (0.15, 0.13, −0.08)", "conduction_bottom_at": "near k = (−0.15, 0.04, 0.15)", "valence_spin_splitting_meV": 0, "valence_spin_splitting_coefficient_α_eV_Å": 0, "conduction_spin_splitting_meV": 0, "conduction_spin_splitting_coefficient_α_eV_Å": 0}, "ground_state": {"method": "r²SCAN+rVV10", "program": "dft", "energy_above_hull_meV_per_atom": 0, "magnetic_order": "none"}, "notes_on_the_results": {"notes": ["Without the coupling, neither edge is a threefold level that lies clear of the other bands, so no split-off energy is given.", "The remaining notes are on the crystal's structure and ground state.", "In our tests on crystals of molecules, so narrow a gap in r²SCAN+rVV10 was typically 25 to 40% narrower than HSE06's, which may itself be too narrow."]}, "run_times": {"this_property": ["r²SCAN single point (12 atoms, 36 k-points): 20 s on 4 vCPUs (Intel Xeon).", "r²SCAN single point (12 atoms, 120 k-points): 10 s on 16 vCPUs (Intel Xeon).", "r²SCAN single point with band energies, 3 runs (12 atoms, 36 k-points): from 10 s (bands at 31 k-points) to 15 s (bands at 106 k-points) on 16 vCPUs (Intel Xeon), summing to 36 s.", "r²SCAN+SOC single point with band energies (12 atoms, 36 k-points, with a search for the band edges over many further k-points): 25 s on 16 vCPUs (Intel Xeon).", "Together these used 20 vCPU-minutes."]}}